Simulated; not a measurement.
{"material": "amorphous Ta₇₅La₁₉Zn₆ oxide", "family": "optical oxide films and glasses", "design": {"base": "Ta", "second": "La", "second_percent": 19, "third": "Zn", "third_percent": 6, "fourth": null, "fourth_percent": 0}, "nominal_atomic_percent": {"La": 5.9, "O": 68.94, "Ta": 23.29, "Zn": 1.86}, "method": "One cell of this glass, which learned potentials quenched from the melt and DFT then relaxed. One cell's values scatter about the glass's. Springs kept the hot anions from pairing. So fast a quench leaves more disorder than a real glass has, and the composition may really crystallise or unmix. VASP then calculated the cells in r²SCAN+rVV10 at one k-point, without spin. A cell counts as relaxed if no force is over 0.15 eV/Å. A learned potential proposes how the ions follow a strain or a field, and directions in which it slides are pinned. That can leave one cell's modulus a fifth too high. The moduli are Voigt's averages, an upper bound. Neighbours are counted within 1.32 times the cation's usual distance to its three nearest anions, and their means are over the cations. The mean bond length averages each kind of bond's median. The formation energy is from the elements' crystals and molecules, whose runs had their own cutoff and k-meshes, with no correction. The electrons' responses are plain r²SCAN's. The spectrum is of independent electrons on a finer mesh, with the empty bands raised by HSE06's shift. Tauc's line is fitted where α is 30,000 to 200,000 per cm, and no gap is given where it ends well below the cells' lowest transitions. The index is at 633 nm, from ε∞ in a finite field, with that spectrum's dispersion.", "check_against_measurements": {"summary": "Against measurements on dense films and bulk glasses of oxides and oxynitrides, this method's mean error, and its root-mean-square error in a change, were: density 1% low and 5% (45 cases); Young's modulus 18% low and 21% (29 cases); index 1% high and 3% (34 cases); dielectric constant κ 3% low and 37% (76 cases); Tauc gap 13% low and 23% (31 cases, and 1 with no value). Over amorphous materials of all sorts, they were 1% high and 2% for 50 bond lengths, and 1% high and 13% for 53 coordination numbers. No formation energy or thermal conductivity was compared.", "properties": {"density": {"bar": "met", "least_change_taken_as_resolved": "12%"}, "Young's modulus": {"bar": "missed, with an error in a change of 21% (23% among films), against a bar of 11% and 64% for predicting no change", "least_change_taken_as_resolved": "26%"}, "refractive index": {"bar": "missed, with an error in a change of 4.1% among films, against a bar of 3.5% and 19% for predicting no change", "least_change_taken_as_resolved": "7%"}, "dielectric constant κ": {"bar": "missed, with an error in a change of 37% (45% among films), against a bar of 15% and 90% for predicting no change", "least_change_taken_as_resolved": "57%"}, "Tauc gap": {"bar": "missed, with an error in a change of 23%, against a bar of 9% and 39% for predicting no change", "least_change_taken_as_resolved": "26%"}, "mean bond length": {"bar": "missed, with an error in a change of 2.7% among films, against a bar of 2% and 22% for predicting no change", "least_change_taken_as_resolved": "4%"}, "mean coordination number": {"bar": "missed, with an error in a change of 13% (15% among films), against a bar of 10% and 69% for predicting no change", "least_change_taken_as_resolved": "17%"}}}, "atoms_in_the_cell": {"La": 6, "O": 71, "Ta": 24, "Zn": 2}, "density_g_per_cm3": 7.23, "youngs_modulus_gpa": 69.525, "mean_coordination": 5.781, "mean_bond_length_angstrom": 2.089, "formation_energy_ev_per_atom": -3.101, "static_dielectric_constant": 16.311, "refractive_index": 2.039, "tauc_gap_ev": 4.864, "bulk_modulus_gpa": 64.32, "shear_modulus_gpa": 26.338, "electronic_dielectric_constant": 4.008, "hse06_gap_between_levels_at_gamma_ev": 4.718, "failures": [], "structure_from_the_learned_potential": {"cubic_cell_side_angstrom": 11.427, "positions_angstrom": {"La": [[5.635, 0.326, 0.468], [2.127, 9.509, 6.254], [8.18, 9.916, 2.705], [7.058, 5.953, 9.154], [0.488, 3.695, 5.89], [10.847, 6.128, 8.935]], "O": [[3.392, 0.125, 1.195], [2.452, 4.537, 5.374], [5.421, 4.563, 10.019], [7.936, 4.938, 0.162], [6.528, 9.667, 4.367], [0.528, 10.315, 4.05], [4.564, 2.402, 0.149], [4.64, 9.5, 10.686], [8.916, 7.404, 10.027], [1.354, 7.841, 2.759], [6.347, 1.862, 8.349], [4.003, 0.359, 6.281], [6.639, 8.411, 8.772], [10.498, 5.652, 6.472], [0.751, 1.396, 2.472], [5.566, 5.027, 5.124], [10.301, 4.548, 1.187], [2.914, 2.516, 8.129], [2.631, 7.364, 5.659], [10.028, 0.897, 9.636], [7.8, 5.418, 3.191], [4.062, 5.692, 7.39], [0.177, 2.156, 7.91], [1.971, 2.965, 1.072], [9.395, 8.856, 4.424], [1.579, 7.164, 8.585], [6.295, 7.321, 2.815], [6.876, 11.05, 9.832], [3.89, 9.123, 7.79], [6.152, 7.148, 0.072], [6.776, 0.956, 5.184], [2.705, 4.366, 10.126], [8.051, 2.198, 10.59], [1.202, 1.53, 5.125], [8.891, 10.88, 8.065], [1.296, 4.634, 8.104], [3.638, 5.928, 3.435], [9.471, 0.683, 3.343], [8.66, 1.963, 7.502], [4.036, 10.059, 4.37], [7.973, 3.149, 4.832], [10.863, 3.361, 3.628], [6.212, 10.499, 7.132], [8.355, 2.962, 1.902], [3.274, 6.068, 0.563], [11.306, 6.987, 11.245], [10.571, 2.069, 0.6], [1.778, 1.464, 10.347], [11.305, 3.724, 10.286], [10.378, 9.052, 1.883], [3.999, 7.006, 9.815], [9.126, 4.547, 9.509], [9.745, 8.0, 7.599], [5.497, 4.885, 1.362], [10.142, 9.715, 10.582], [10.478, 6.634, 3.811], [8.661, 11.248, 0.775], [6.705, 0.809, 2.556], [1.167, 4.996, 2.351], [7.956, 6.87, 5.738], [5.256, 2.774, 6.429], [8.484, 7.405, 1.297], [0.546, 11.091, 0.595], [10.262, 0.732, 5.749], [5.147, 7.546, 4.923], [7.323, 4.521, 7.323], [5.837, 9.726, 1.869], [4.469, 0.177, 9.005], [3.741, 8.167, 1.837], [0.411, 10.677, 7.561], [0.157, 8.223, 5.525]], "Ta": [[9.327, 3.598, 11.119], [0.223, 3.317, 1.873], [7.911, 0.996, 9.091], [5.641, 10.98, 5.455], [3.678, 5.893, 5.458], [9.889, 8.05, 0.115], [7.161, 2.896, 6.568], [4.976, 8.839, 3.268], [4.322, 4.181, 11.388], [10.242, 0.087, 11.342], [10.522, 0.47, 7.573], [11.395, 0.656, 4.134], [7.092, 5.975, 1.448], [2.818, 5.86, 8.758], [11.142, 8.452, 3.555], [6.641, 6.365, 4.546], [1.892, 1.014, 0.78], [8.004, 1.903, 3.307], [1.279, 2.975, 9.278], [9.891, 7.327, 5.888], [5.278, 9.776, 8.743], [4.453, 7.812, 0.025], [4.409, 1.569, 7.692], [2.388, 6.37, 2.22]], "Zn": [[8.523, 9.059, 8.726], [9.719, 5.012, 3.11]]}}, "structure_relaxed_by_dft": {"cubic_cell_side_angstrom": 11.395, "positions_angstrom": {"La": [[5.659, 0.332, 0.463], [2.116, 9.413, 6.32], [8.129, 9.85, 2.679], [7.06, 5.957, 9.133], [0.474, 3.679, 5.897], [10.825, 6.114, 8.933]], "O": [[3.399, 0.072, 1.176], [2.482, 4.446, 5.374], [5.398, 4.559, 9.968], [7.932, 4.943, 0.164], [6.478, 9.641, 4.351], [0.506, 10.297, 4.036], [4.551, 2.382, 0.12], [4.66, 9.486, 10.641], [8.937, 7.329, 10.032], [1.331, 7.806, 2.781], [6.32, 1.882, 8.301], [3.979, 0.386, 6.242], [6.673, 8.417, 8.775], [10.469, 5.63, 6.482], [0.781, 1.36, 2.439], [5.569, 4.986, 5.083], [10.281, 4.524, 1.208], [2.886, 2.536, 8.106], [2.608, 7.29, 5.589], [9.993, 0.905, 9.598], [7.786, 5.415, 3.176], [4.088, 5.71, 7.363], [0.173, 2.172, 7.905], [1.98, 2.937, 1.047], [9.34, 8.812, 4.415], [1.576, 7.193, 8.462], [6.283, 7.312, 2.814], [6.857, 11.021, 9.784], [3.92, 9.061, 7.777], [6.114, 7.128, 0.064], [6.749, 1.005, 5.164], [2.693, 4.37, 10.083], [8.025, 2.176, 10.567], [1.238, 1.534, 5.108], [8.866, 10.881, 8.015], [1.281, 4.644, 8.083], [3.634, 5.858, 3.406], [9.442, 0.66, 3.317], [8.632, 1.989, 7.463], [3.997, 10.025, 4.377], [7.987, 3.173, 4.803], [10.837, 3.255, 3.635], [6.206, 10.497, 7.09], [8.331, 2.939, 1.875], [3.274, 6.017, 0.58], [11.347, 6.994, 11.236], [10.53, 2.045, 0.606], [1.749, 1.433, 10.295], [11.271, 3.725, 10.299], [10.367, 9.045, 1.879], [3.928, 7.005, 9.812], [9.094, 4.515, 9.469], [9.727, 7.969, 7.619], [5.497, 4.852, 1.36], [10.044, 9.693, 10.518], [10.441, 6.606, 3.85], [8.606, 11.214, 0.771], [6.674, 0.784, 2.565], [1.157, 4.943, 2.403], [7.922, 6.877, 5.777], [5.213, 2.804, 6.397], [8.453, 7.424, 1.296], [0.536, 11.027, 0.555], [10.237, 0.804, 5.728], [5.12, 7.503, 4.902], [7.3, 4.55, 7.285], [5.79, 9.677, 1.837], [4.455, 0.186, 8.958], [3.697, 8.113, 1.855], [0.416, 10.658, 7.547], [0.144, 8.235, 5.538]], "Ta": [[9.291, 3.589, 11.101], [0.245, 3.282, 1.873], [7.884, 1.015, 9.035], [5.606, 10.98, 5.424], [3.687, 5.822, 5.423], [9.898, 8.037, 0.133], [7.128, 2.919, 6.526], [4.936, 8.807, 3.273], [4.307, 4.171, 11.352], [10.195, 0.111, 11.316], [10.504, 0.498, 7.554], [11.371, 0.687, 4.123], [7.061, 5.982, 1.443], [2.803, 5.871, 8.695], [11.112, 8.451, 3.574], [6.646, 6.349, 4.545], [1.9, 0.969, 0.762], [7.984, 1.889, 3.304], [1.288, 2.988, 9.278], [9.851, 7.304, 5.894], [5.3, 9.769, 8.723], [4.415, 7.812, 0.034], [4.383, 1.592, 7.657], [2.365, 6.339, 2.219]], "Zn": [[8.564, 9.074, 8.766], [9.707, 4.983, 3.114]]}}, "run_times": ["melt and quench on the learned potential PET-MAD-S 1.6 (with VASP's single points, to correct its pressure), 6 runs (103 atoms): 10,036 to 11,894 s each on 4 vCPUs (AMD EPYC).", "r²SCAN+rVV10 relaxation in VASP, 6 runs (103 atoms): 831 to 5,899 s each on 16 vCPUs (AMD EPYC, Intel Xeon).", "r²SCAN response to a field in VASP, 3 runs (103 atoms): 3,590 to 4,988 s each on 16 vCPUs (AMD EPYC).", "r²SCAN+rVV10 force constants in VASP, 3 runs (103 atoms): 1,680 to 2,270 s each on 16 vCPUs (AMD EPYC, Intel Xeon).", "r²SCAN+rVV10 elastic constants in VASP, 4 runs (103 atoms): 2,616 to 4,257 s each on 16 vCPUs (AMD EPYC, Intel Xeon).", "HSE06 levels in VASP, 3 runs (103 atoms): 337 to 348 s each on 16 vCPUs (AMD EPYC, Intel Xeon).", "r²SCAN optical spectrum in VASP, 3 runs (103 atoms): 890 to 1,189 s each on 16 vCPUs (AMD EPYC, Intel Xeon).", "r²SCAN+rVV10 elastic constants in VASP, with no result: 2,786 s on 16 vCPUs (AMD EPYC)."]}